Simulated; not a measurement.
{"formula": "InSiTe3", "space_group": "C2/m", "property": "point defect", "of": {"defect": "As on Te's site", "site": ["Te", "8j", 0.2449, 0.1696, 0.7413]}, "method": {"name": "r²SCAN+rVV10 supercell at one k-point, searched from several starting structures in PBEsol, corrected for its size, and set against HSE06's band edges", "program": "VASP 6.6.1, with our DFT code for the band edges and the permittivity, and pydefect 0.10.1 for the correction", "known_error": "Twenty-four acceptors' levels were 0.26 eV from measured ones on average, and mostly too deep; formation energies were 0.5 eV off for Schottky and Frenkel pairs, nearly all in halides, and a like calculation of neutral oxygen vacancies was 0.8 eV off."}, "notes": ["Charges from +1 to −1 were calculated, in a supercell of 50 atoms whose images lie 11.9 Å apart. There, at one mean-value k-point, away from Γ, VASP relaxed eleven defect structures with PBEsol, and then, with r²SCAN+rVV10, the best at each charge that the defect held. A relaxation stops, often at its first step in the second functional, once it is predicted to gain under 4 meV more in the first or 8 meV in the second, and that gain is counted. One that runs out of steps may have up to 50 meV left. The size correction (after Kumagai and Oba) uses a static permittivity of 8 to 20 by axis. Of two sites it is on the one that is lowest at a charge of −1, by 0.02 eV in PBEsol. Its other charges were started only there, and on another site its levels may differ.", "Only the nearest neighbours are listed, so longer bonds may be left out.", "The remaining notes are on the crystal's structure and ground state.", "Without spin–orbit coupling, a narrow gap in r²SCAN+rVV10 of a compound of Sb, Te, Hg or Tl can be too wide as well as too narrow.", "With spin–orbit coupling a gap in r²SCAN+rVV10 is usually too narrow, so it needn't be nearer the real one than the gap without."], "values": {"host_band_gap_eV": 1.1, "stable_charges": [1, -1], "transition_levels": [{"charges": "+1/-1", "above_valence_band_eV": 0.19, "below_conduction_band_eV": 0.9}], "formation_energy_with_fermi_level_at_valence_band_top_eV": {"+1": 1.01, "0": 1.35, "-1": 1.4}, "formation_energy_with_fermi_level_in_mid_gap_eV": 0.85, "growth_for_these_energies": {"favours_the_defect": "most", "chemical_potentials_from_elements_at_0_K_eV": {"As": -0.09, "Te": -0.18}, "in_equilibrium_with": ["solid In₂Te₃ from our own calculations", "solid SiAs (structure by analogy)", "solid SiAs₂ from the Materials Project"]}}, "structure": {"cell": {"a": 7.067, "b": 12.245, "c": 7.675, "beta": 107.58}, "sites": [["In", "4g", 0, 0.1669, 0], ["Si", "4i", 0.4477, 0, 0.8418], ["Te", "4i", 0.2461, 0, 0.2591], ["Te", "8j", 0.2449, 0.1696, 0.7413]], "relaxed_in": "r²SCAN+rVV10", "starting_structure": "a calculated one from the Alexandria database"}, "ground_state": {"method": "r²SCAN+rVV10", "program": "our DFT code", "energy_above_hull_meV_per_atom": 0, "magnetic_order": "none"}, "notes_on_the_results": {"notes": ["Aligned by the mean electrostatic potential, HSE06's valence-band top lies 0.20 eV below r²SCAN+rVV10's, and its conduction-band bottom 0.13 eV above r²SCAN+rVV10's, whose gap is 0.76 eV with the supercell's settings. These values leave out spin–orbit coupling, which narrows the ground state's gap by 0.14 eV. Unless it is said below, a deep level stays put while those edges move, so its depth changes by that edge's shift.", "The level (+1/−1) takes more than one electron at once (negative U), and there the charge 0 lies 0.14 eV higher.", "At a charge of −1, it has 1 Si at 2.34 Å and 2 In at 2.72 Å, where Te had 1 Si at 2.51 Å and 2 In at 3.00 Å. At a charge of +1, it has 1 Si at 2.50 Å, 1 In at 2.67 Å and 1 Te at 2.75 Å, where Te had 1 Si at 2.51 Å and 2 In at 3.00 Å (of which 1 In is now 4.35 Å away), and lies 1.3 Å off the site."]}, "run_times": {"this_property": ["Our DFT code, r²SCAN single point, 2 runs (10 atoms): 6 s (30 k-points) and 16 s (135 k-points) on 4 vCPUs (AMD EPYC).", "Our DFT code, r²SCAN single point with band energies (10 atoms, 80 k-points, bands at 131 k-points): 10 s on 16 vCPUs (AMD EPYC).", "Our DFT code, r²SCAN single point with band energies, 2 runs (10 atoms, 80 k-points): 12 s (bands at 35 k-points) and 12 s (bands at 30 k-points) on 4 vCPUs (AMD EPYC).", "Our DFT code, HSE06 single point with band energies (10 atoms, 48 k-points, bands at 5 k-points): 2.3 min on 16 vCPUs (AMD EPYC).", "Our DFT code, r²SCAN single point with band energies (10 atoms, 4×4×4 k-mesh, bands at 4 k-points): 12 s on 4 vCPUs (AMD EPYC).", "Our DFT code, r²SCAN DFPT Γ-point phonons, permittivity and Born charges with their ground state (10 atoms, 80 k-points, 7×7×7 k-mesh for the density and further k-points of its own for the field's response): 2.3 min on 16 vCPUs (AMD EPYC).", "pydefect, finite-size charge corrections, 10 runs: 2 s each on 4 vCPUs (AMD EPYC), summing to 20 s.", "Its runs, timed or not, include those on the perfect crystal, and any on an element, but not those behind its hull of competing phases."]}}